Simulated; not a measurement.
{"series": "La in the voids of amorphous alloys that are about half Co", "what_changes": "the other metal", "about": "These values are gathered from the members' own records, and the series may have further members that aren't given here. A pair of members is compared in the methods that have both. The methods disagree on it if two put it in opposite orders, each by more than any stated margin, and it's otherwise too close to tell if one is within that margin. Signs are counted likewise. A percentage is null where the mean size is within the margin. Agreement between methods doesn't show that they're right.", "quantities": [{"quantity": "the mean solution energy of an extra atom that was put into a void, against its element, in eV", "methods_and_checks": ["Plane-wave PAW DFT, on paths that a learned potential proposed, in cells of 100 to 120 atoms that learned potentials quenched. The other methods are single points on them, and PBEsol's and RPBE's are scaled to their own volumes. This missed its check. In 16 scored cases in glasses of metals alone, the main method's mean barrier was on average 48% from the measured activation energy of diffusion (Hahn et al., 1987; Dörner and Mehrer, 1991; Sharma et al., 1994; Faupel et al., 2003; Rigoni et al., 2024), and too low in all, where our mark was 20%. So these single hops' barriers and rates shouldn't be taken for those of long-range diffusion. Changes between guests in one glass were off by a mean of 0.18 eV, or 65% of their measured size, and 8 of the 8 over 0.3 eV had the right sign. Ag's mean barrier in CuZr was 32% over a doubtful measurement that we had set aside beforehand. No solution energy was checked. Sites differ, so in nitrides and carbides a case's mean solution energy has a standard error of about 0.24 eV (34% of its typical size), and its mean barrier one of 0.23 eV (18%). In other hosts those are 0.16 eV (26%) and 0.18 eV (16%)."], "members": [{"member": "amorphous Co₅₀Ti₅₀"}, {"member": "amorphous Co₅₀Zr₅₀"}, {"member": "amorphous Co₅₀Ta₅₀"}, {"member": "amorphous Co₅₅W₄₅"}]}, {"quantity": "the mean barrier of the lowest single hop that was found from where it came to rest, in eV", "methods_and_checks": ["Plane-wave PAW DFT, on paths that a learned potential proposed, in cells of 100 to 120 atoms that learned potentials quenched. The other methods are single points on them, and PBEsol's and RPBE's are scaled to their own volumes. This missed its check. In 16 scored cases in glasses of metals alone, the main method's mean barrier was on average 48% from the measured activation energy of diffusion (Hahn et al., 1987; Dörner and Mehrer, 1991; Sharma et al., 1994; Faupel et al., 2003; Rigoni et al., 2024), and too low in all, where our mark was 20%. So these single hops' barriers and rates shouldn't be taken for those of long-range diffusion. Changes between guests in one glass were off by a mean of 0.18 eV, or 65% of their measured size, and 8 of the 8 over 0.3 eV had the right sign. Ag's mean barrier in CuZr was 32% over a doubtful measurement that we had set aside beforehand. No solution energy was checked. Sites differ, so in nitrides and carbides a case's mean solution energy has a standard error of about 0.24 eV (34% of its typical size), and its mean barrier one of 0.23 eV (18%). In other hosts those are 0.16 eV (26%) and 0.18 eV (16%)."], "members": [{"member": "amorphous Co₅₀Ti₅₀"}, {"member": "amorphous Co₅₀Zr₅₀"}, {"member": "amorphous Co₅₀Ta₅₀"}, {"member": "amorphous Co₅₅W₄₅"}]}, {"quantity": "the mean energy at that hop's top, against the guest's element, in eV", "methods_and_checks": ["Plane-wave PAW DFT, on paths that a learned potential proposed, in cells of 100 to 120 atoms that learned potentials quenched. The other methods are single points on them, and PBEsol's and RPBE's are scaled to their own volumes. This missed its check. In 16 scored cases in glasses of metals alone, the main method's mean barrier was on average 48% from the measured activation energy of diffusion (Hahn et al., 1987; Dörner and Mehrer, 1991; Sharma et al., 1994; Faupel et al., 2003; Rigoni et al., 2024), and too low in all, where our mark was 20%. So these single hops' barriers and rates shouldn't be taken for those of long-range diffusion. Changes between guests in one glass were off by a mean of 0.18 eV, or 65% of their measured size, and 8 of the 8 over 0.3 eV had the right sign. Ag's mean barrier in CuZr was 32% over a doubtful measurement that we had set aside beforehand. No solution energy was checked. Sites differ, so in nitrides and carbides a case's mean solution energy has a standard error of about 0.24 eV (34% of its typical size), and its mean barrier one of 0.23 eV (18%). In other hosts those are 0.16 eV (26%) and 0.18 eV (16%)."], "members": [{"member": "amorphous Co₅₀Ti₅₀"}, {"member": "amorphous Co₅₀Zr₅₀"}, {"member": "amorphous Co₅₀Ta₅₀"}, {"member": "amorphous Co₅₅W₄₅"}]}]}